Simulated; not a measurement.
{"formula": "Cs2LiCuH4", "space_group": "Fddd", "property": "electric field gradients and quadrupole couplings", "method": {"name": "r²SCAN", "program": "dft", "known_error": "In our tests on 74 crystals, 83 quadrupole couplings of various elements lay typically 10% from the measured ones, and within 25% four times in five, though small ones can be far off."}, "notes": ["The gradients are for atoms at rest. Vzz is the tensor's principal value of largest size. A coupling is the size of eQVzz/h, for the isotope's tabulated quadrupole moment Q (Stone, IAEA, INDC(NDS)-0833, 2021).", "Our tests had no ²H.", "The remaining notes are on the crystal's structure and ground state.", "The gap in r²SCAN is typically 20 to 30% too narrow, by our tests."], "caution": "Some of these results are doubtful; see the notes after them.", "structure": {"origin_choice": 2, "cell": {"a": 4.782, "b": 12.098, "c": 21.98}, "sites": [["Cs", "16g", 0.125, 0.125, 0.298], ["Li", "8a", 0.125, 0.125, 0.125], ["Cu", "8b", 0.125, 0.125, 0.625], ["H", "32h", 0.0912, 0.2965, 0.8348]], "relaxed_in": "r²SCAN", "starting_structure": "a guess, made by putting other elements into another crystal's structure, and relaxing or resizing it with learned potentials"}, "values": {"sites": {"Cs": {"Vzz_1e21_V_per_m2": -7.98, "asymmetry": 0.82, "isotope": "133Cs", "quadrupole_coupling_size_MHz": 0.661, "highest_NQR_line_MHz": 0.132}, "Li": {"Vzz_1e21_V_per_m2": -0.26, "asymmetry": 0.08, "isotope": "7Li", "quadrupole_coupling_size_MHz": 0.253, "highest_NQR_line_MHz": 0.127}, "Cu": {"Vzz_1e21_V_per_m2": -1.46, "asymmetry": 0.37, "Vzz_axis": "along a", "isotope": "63Cu", "quadrupole_coupling_size_MHz": 7.78, "highest_NQR_line_MHz": 3.98}, "H": {"Vzz_1e21_V_per_m2": 0.51, "asymmetry": 0.57, "isotope": "2H", "quadrupole_coupling_size_MHz": 0.035, "highest_NQR_line_MHz": 0.031}}}, "ground_state": {"method": "r²SCAN", "program": "dft", "energy_above_hull_meV_per_atom": 0, "magnetic_order": "none"}, "notes_on_the_results": {"notes": ["By Löwdin's projections, Cu's d orbitals hold 9.77 electrons, and dxy + dx²−y² − (dxz + dyz)/2 − dz² is +0.01, with z along the axis of Vzz. These counts move charge from anions to cations, so they compare only between sites with like neighbours, and to about 0.03 electron. A positive imbalance makes Vzz more positive, but uneven p orbitals, which aren't counted, often outweigh it.", "Where the asymmetry is near 1, Vzz's sign and axis say little."]}, "run_times": {"this_property": ["r²SCAN single point with electric field gradients (16 atoms, 135 k-points): 33 s on 4 vCPUs (Intel Xeon).", "r²SCAN single point (16 atoms, 135 k-points): 46 s on 4 vCPUs (Intel Xeon).", "Together these used 5.3 vCPU-minutes."]}}